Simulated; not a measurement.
{"formula": "Cs2Zn3PuF12", "space_group": "R-3m", "property": "magnetic ground state among collinear orders", "method": {"name": "r²SCAN", "program": "dft", "known_error": "On compounds of Ce, Yb and the actinides in our tests, it told rightly whether a magnet has a net moment or is an antiferromagnet in 29 of 41, and gave moments to 30 of 43 that have no magnetic order."}, "notes": ["The moments are spins alone, and a site's is that within a sphere whose radius is about 0.4 of its atom's shortest bond.", "The values with spin–orbit coupling rest on a further run, with no atom moved and the spins started along c. All the others leave it out. A small change in an actinide's spin doesn't show that the coupling matters little.", "A partly filled 5f shell has several states in r²SCAN, and a calculation can end in one that is up to 0.1 eV per atom above the lowest, with another gap and another ranking of the magnetic orders.", "The moments on plutonium are the spins alone, without the orbital moment, which opposes the spin and is usually as large or larger. The real moments on plutonium, and their order, may be quite different, or they may vanish.", "r²SCAN puts the filled 5f levels of plutonium too high and the empty ones too low, so the real gap may be much wider than r²SCAN's, as it was by 1.5 to 2 eV in our tests of three dioxides."], "caution": "Some of these results are doubtful; see the notes after them.", "values": {"magnetic_order": "ferromagnetic", "kind_of_order_is_decided_in_this_method": false, "net_moment_μB_per_formula_unit": 4.0, "magnetisation_T": 0.16, "site_moments_μB": {"Pu": 3.54}, "with_spin_orbit": {"sizes_of_spin_moments_μB": {"Pu": 3.38}, "net_spin_moment_μB_per_formula_unit": 3.85}, "without_it_on_the_same_k_points": {"sizes_of_spin_moments_μB": {"Pu": 3.54}, "net_spin_moment_μB_per_formula_unit": 4.0}, "list_of_orders": [{"order": "spins opposed in 1/3 of the Pu–Pu pairs at 7.45 Å", "energy_meV_per_magnetic_atom": -0.1}, {"order": "parallel spins", "energy_meV_per_magnetic_atom": 0}, {"order": "spins opposed in 2/3 of the Pu–Pu pairs at 7.45 Å", "energy_meV_per_magnetic_atom": 0.1}, {"order": "spins opposed in all of the Pu–Pu pairs at 7.45 Å", "energy_meV_per_magnetic_atom": 0.2}]}, "structure": {"cell": {"a": 7.54, "c": 18.131}, "sites": [["Cs", "6c", 0, 0, 0.3951], ["Zn", "9d", 0.5, 0, 0.5], ["Pu", "3a", 0, 0, 0], ["F", "18h", 0.1271, 0.8729, 0.1634], ["F", "18h", 0.1527, 0.8473, 0.9503]], "relaxed_in": "r²SCAN", "starting_structure": "a calculated one from the Alexandria database"}, "ground_state": {"method": "r²SCAN", "program": "dft", "energy_above_hull_meV_per_atom": 35}, "notes_on_the_results": {"notes": ["A run with spin–orbit coupling can settle in several states, so it was started both afresh and from the saved density of a run without the coupling. The start from the density gives the values with the coupling, since it ended 331 meV per Pu atom below the fresh start, which had a gap of 1.08 eV. These starts can't rule out a still lower state. Each run that read the density was on the DFT code, and its time includes a repeat of the run that saved it.", "By their coarse meshes of k-points, the list's energies can be several meV off.", "The magnetic order is undecided, since the lowest states are too close to rank with confidence. One of them has opposed spins and no net moment, and the values are for another. The spins lie 7.4 Å or more apart and hardly couple, so they would be paramagnetic at all but the lowest temperatures.", "This is the lowest state found from eight collinear starts. The list's distances and energies, per Pu, are from rougher runs with fewer k-points, on the structure relaxed from parallel spins. With the full k-points, and relaxed only where that promised a gain, the best other state lies within 0.1 meV per Pu of it."]}}